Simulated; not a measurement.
{"formula": "Na2PaUS6", "space_group": "P2_1/c", "property": "refractive index and optical absorption", "method": {"name": "r²SCAN by independent particles, moved to HSE06's gap, without excitons, local fields, phonons or spin–orbit coupling", "program": "dft", "known_error": "We have no test on magnets, and in our tests on 54 other crystals with direct gaps over 1.2 eV, it missed the refractive index measured below the gap by 3% on average."}, "notes": ["Spin–orbit coupling, which is left out, splits a partly filled f shell, and may change the gap and this spectrum markedly.", "The onsets share the error of HSE06's gap. We have no test on such magnets, and in our tests on four magnetic dioxides of actinides HSE06 missed the measured gap by 0.3 eV on average.", "The remaining notes are on the crystal's structure and ground state.", "Few compounds of Pa have been made, so a missing competing phase is likelier than usual.", "A partly filled 5f shell has several states in r²SCAN, and a calculation can end in one that is up to 0.1 eV per atom above the lowest, with another gap and another ranking of the magnetic orders.", "The ground state's moments on uranium are the spins alone, without the orbital moments that spin–orbit coupling brings. The real moments on uranium, and their order, may be quite different, or they may vanish.", "r²SCAN puts the filled 5f levels of uranium too high and the empty ones too low, so the real gap may be much wider than r²SCAN's.", "With spin–orbit coupling a gap in r²SCAN is usually too narrow, so it needn't be nearer the real one than the gap without.", "r²SCAN can choose the wrong magnetic order, or give one to a crystal that really has none."], "caution": "The crystal's structure or ground state is in some doubt; see the notes after the results.", "structure": {"cell": {"a": 6.788, "b": 7.24, "c": 12.044, "beta": 124.16}, "sites": [["Na", "4e", 0.2756, 0.0788, 0.7506], ["Pa", "2a", 0, 0, 0], ["U", "2d", 0.5, 0, 0.5], ["S", "4e", 0.1333, 0.0376, 0.2512], ["S", "4e", 0.2507, 0.6924, 0.0626], ["S", "4e", 0.3766, 0.1942, 0.0623]], "relaxed_in": "r²SCAN", "starting_structure": "a calculated one from the Alexandria database"}, "values": {"refractive_index_at_long_wavelengths": 2.6, "electronic_permittivity": 6.74, "refractive_index_at_589_nm": 2.96, "refractive_index_at_589_nm_by_polarisation": {"at 5° from a": 2.91, "nearly perpendicular to the ab plane": 2.98, "along b": 2.99}, "birefringence_at_long_wavelengths": 0.048, "birefringence_at_589_nm": 0.081, "abbe_number": null, "onset_of_direct_absorption_at_1_per_μm_eV": 2.53, "onset_above_band_gap_eV": 0.31, "onset_of_direct_absorption_at_10_per_μm_eV": 2.61, "direct_absorption_at_589_nm_per_μm": 0, "efficiency_of_an_ideal_solar_cell_0.5_μm_thick_by_direct_absorption_percent": 11.1}, "ground_state": {"method": "r²SCAN", "program": "dft", "energy_above_hull_meV_per_atom": 52, "magnetic_order": "antiferromagnetic"}, "notes_on_the_results": {"notes": ["Every transition is moved up by 0.96 eV, which makes the least direct gap 2.23 eV, as in HSE06. That is also its band gap.", "The transition across r²SCAN's least direct gap is forbidden or nearly so: its Kane energy 2|p|²/m is under 0.01 eV. The first transition at that point whose mean Kane energy is 1 eV or more lies 1.22 eV higher.", "Direct absorption that is under 1 per μm, but can still matter in a thick piece, begins at the least direct gap of 2.23 eV.", "The polarisations' onsets lie close together: their spread, from where one reaches 1 per μm to where all do, is 0.06 eV.", "Up to 9 eV, the mean ε₂, smoothed by 0.1 eV, has peaks of 5.6 at 2.7 eV, 8.1 at 3.3 eV and 7.3 at 5.0 eV.", "The mean index rises by 0.7739 from 656 to 486 nm, for an Abbe number of 2.5, which doesn't count, since the crystal absorbs at or near those wavelengths.", "Sunlight (AM1.5G) offers 10.2 mA/cm² above the band gap of 2.23 eV, of which a film 500 nm thick on a mirror, with no reflection at its front, absorbs 6.3. With only the radiative loss of a perfect absorber with that gap, a film's efficiency would be 11.1%.", "In a magnet one shift for all transitions is crude, and those within an ion's own shell, which colour many such crystals, are missing. With Pa and uranium, spin–orbit coupling could lower the edge by anything from almost nothing to about 1.2 eV, and no value from this spectrum is corrected for that. If p, d or f levels of Pa and uranium form a band edge, spin–orbit coupling mixes them, which can brighten a weak or forbidden transition, though not one that parity forbids. r²SCAN misplaces the f levels of Pa and uranium, so the transitions from or to them are unreliable.", "The remaining notes are on the crystal's structure and ground state.", "The ground state's band edges weren't searched for again with spin–orbit coupling, so its gap with that may be too wide."]}, "run_times": {"this_property": ["HSE06 single point with band energies (40 atoms, 9 k-points, bands at 7 k-points, spin-polarised): 41 min on 32 vCPUs (Intel Xeon).", "PBEsol+U single point, 2 runs (40 atoms, 4 k-points, spin-polarised): 95 s to 4.0 min each on 4 vCPUs (Intel Xeon).", "PBEsol+U search for the lowest filling of the orbitals (40 atoms, 4 k-points, spin-polarised, light settings): 3.9 min on 16 vCPUs (Intel Xeon).", "HSE06 single point with band energies, with its SCF unconverged, 2 runs (40 atoms, 9 k-points, bands at 7 k-points, spin-polarised): 6.2 to 14 min each on 32 vCPUs (Intel Xeon).", "r²SCAN single point with independent-particle optics, 2 runs (40 atoms, 45 k-points, spin-polarised): 2.8 min (1 k-point for the optics, 155 empty bands) and 86 min (274 empty bands, k·p interpolation between the k-points) on 16 vCPUs (Intel Xeon).", "Together these used 58 vCPU-hours."]}}